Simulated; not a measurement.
{"material": "amorphous Hf₀.₉Mg₀.₁O₁.₉ on SiGe₃", "family": "amorphous insulators on silicon, germanium and other cubic channels", "design": {"channel": "SiGe3", "host": "Hf", "guest": "Mg", "share": 0.1, "nitrogen": 0}, "what": "one periodic stack of amorphous Hf₀.₉Mg₀.₁O₁.₉ and SiGe₃(001), with two interfaces", "formula": "Hf37Mg4Ge64O94Si24", "method": "A stack is periodic, with two abrupt interfaces on SiGe₃(001), and has no native oxide, interlayer, hydrogen or fixed charge. The insulator has just enough extra anions to take the electrons of the faces' cut bonds. The channel is an unstrained, ordered cell of eight atoms, and not a random alloy. The insulator was melted and quenched between the faces by the learned potential PET-MAD, with every mass set to 25 u, under restraints that keep the channel whole, its back bonds free of anions, the anions apart and the film unpolarised. Then r²SCAN relaxed it for up to about eight steps at one k-point, with the channel's inner planes held, and lined up the two sides by the potentials at their atoms. The insulator's edges are medians over 6 cells of the glass alone, which PET-MAD quenched and r²SCAN relaxed. They are from PBE0 with 1/ε∞ of exact exchange, in one snapshot of PET-MAD's zero-point and 300 K vibrations. The channel's edges are HSE06's at r²SCAN's lattice, with the valence edge raised as spin–orbit coupling raises r²SCAN's. The code is our DFT code, but for the channel's lattice and spin–orbit shift and the glass's ε∞, which are VASP's.", "check_against_measurements": {"summary": "This method failed its check, against internal photoemission from one group on 12 channels and photoemission from seven groups on silicon. Between channels, a change in the insulator's conduction edge over the channel's valence edge was 0.68 eV off (root mean square), where 0.5 was allowed and predicting no change gives 0.70. A change of insulator was 0.69 eV off for electrons, against 0.64, and 0.87 for holes, against 0.92. Without silica, both were about twice as far off as predicting no change. Against internal photoemission, the conduction edges of insulators other than silica lay 0.5 eV too low on silicon, on average, and 0.5 eV too high on germanium. Barriers for holes were 0.7 eV too high on average, and Al₂O₃'s and HfO₂'s on silicon 0.9 to 2.3 eV too high. Nine of the alloy channels weren't compared, SiGe among them. The channel's gap, which the barrier for electrons subtracts, is unchecked, as are the density, the permittivity and the bonds.", "properties": {}}, "caveats": ["The potential feels no long-range field, and it sets where the ions near the interface end up, and so the interface's dipole. Melting eight pairs again in r²SCAN moved their mean barriers by up to 0.7 eV, and the standard errors leave that out.", "A stack has a gap if r²SCAN gives it over 0.3 eV at its one k-point. The others are averaged in, and the mean is unsound if they are the majority.", "By our own rule, a cell is partly crystallised if its cations' strongest Bragg peak is over half a perfect crystal's. Glassy ones have 0.15 to 0.4 of it, and some lie between.", "The hybrid's gaps of these glasses can miss those of real films by about 2 eV either way. Silica's is 9.9 eV against a measured 8.9 (Afanas'ev and Stesmans, 2000)."], "this_stack": {"electron_barrier_ev": 2.286, "hole_barrier_ev": 2.889, "r2scan_gap_at_one_k_point_ev": 1.181}, "mean_of_all_stacks": {"electron_barrier_ev": 2.287, "hole_barrier_ev": 2.888, "percent_with_a_gap": 90.0}, "partly_crystallised": false, "strongest_bragg_peak_of_the_cations": 0.486, "mean_atom_of_the_channel_faces": {"bonds_to_insulator_anions": 2.062, "bonds_to_insulator_cations": 0.0, "bonds_along_the_face": 0.0, "share_with_under_four_bonds": 0.0}, "largest_force_left_ev_angstrom": 0.117, "quench_ps": 14.1, "structure_from_learned_potential": {"lattice_angstrom": [[11.229, 0.0, 0.0], [0.0, 11.229, 0.0], [0.0, 0.0, 30.399]], "sites_fractional": [["Ge", 0.0269, 0.024, 0.4535], ["Ge", 0.2322, 0.2272, 0.4656], ["Ge", 0.993, 0.4775, 0.4587], ["Ge", 0.2816, 0.7804, 0.4553], ["Ge", 0.498, 0.9822, 0.466], ["Ge", 0.7757, 0.2776, 0.4634], ["Ge", 0.5282, 0.5218, 0.4574], ["Ge", 0.7404, 0.7292, 0.4728], ["Ge", 0.3838, 0.1238, 0.4193], ["Ge", 0.3844, 0.6295, 0.4127], ["Ge", 0.8772, 0.1352, 0.4141], ["Ge", 0.8768, 0.6286, 0.4189], ["Si", 0.1362, 0.372, 0.4152], ["Si", 0.14, 0.8863, 0.4107], ["Si", 0.6412, 0.3843, 0.4141], ["Si", 0.6393, 0.8748, 0.4203], ["Si", 0.2596, 0.009, 0.3684], ["Si", 0.2542, 0.5016, 0.3707], ["Si", 0.7529, 0.0009, 0.3721], ["Si", 0.757, 0.5064, 0.3693], ["Ge", 0.0057, 0.2564, 0.3687], ["Ge", 0.0051, 0.755, 0.3715], ["Ge", 0.5064, 0.256, 0.3724], ["Ge", 0.5115, 0.7584, 0.3701], ["Ge", 0.1264, 0.1236, 0.3232], ["Ge", 0.3736, 0.3764, 0.3232], ["Ge", 0.1264, 0.6236, 0.3232], ["Ge", 0.3736, 0.8764, 0.3232], ["Ge", 0.6264, 0.1236, 0.3232], ["Ge", 0.8736, 0.3764, 0.3232], ["Ge", 0.6264, 0.6236, 0.3232], ["Ge", 0.8736, 0.8764, 0.3232], ["Ge", 0.0014, 0.9986, 0.276], ["Ge", 0.2486, 0.2514, 0.276], ["Ge", 0.0014, 0.4986, 0.276], ["Ge", 0.2486, 0.7514, 0.276], ["Ge", 0.5014, 0.9986, 0.276], ["Ge", 0.7486, 0.2514, 0.276], ["Ge", 0.5014, 0.4986, 0.276], ["Ge", 0.7486, 0.7514, 0.276], ["Ge", 0.3736, 0.1236, 0.2298], ["Ge", 0.3736, 0.6236, 0.2298], ["Ge", 0.8736, 0.1236, 0.2298], ["Ge", 0.8736, 0.6236, 0.2298], ["Si", 0.1264, 0.3764, 0.2298], ["Si", 0.1264, 0.8764, 0.2298], ["Si", 0.6264, 0.3764, 0.2298], ["Si", 0.6264, 0.8764, 0.2298], ["Si", 0.2486, 0.9986, 0.1847], ["Si", 0.2486, 0.4986, 0.1847], ["Si", 0.7486, 0.9986, 0.1847], ["Si", 0.7486, 0.4986, 0.1847], ["Ge", 0.0014, 0.2514, 0.1847], ["Ge", 0.0014, 0.7514, 0.1847], ["Ge", 0.5014, 0.2514, 0.1847], ["Ge", 0.5014, 0.7514, 0.1847], ["Ge", 0.1264, 0.1236, 0.1385], ["Ge", 0.3736, 0.3764, 0.1385], ["Ge", 0.1264, 0.6236, 0.1385], ["Ge", 0.3736, 0.8764, 0.1385], ["Ge", 0.6264, 0.1236, 0.1385], ["Ge", 0.8736, 0.3764, 0.1385], ["Ge", 0.6264, 0.6236, 0.1385], ["Ge", 0.8736, 0.8764, 0.1385], ["Ge", 0.0017, 0.9992, 0.0883], ["Ge", 0.2476, 0.2546, 0.0889], ["Ge", 0.9965, 0.5053, 0.0926], ["Ge", 0.2527, 0.7549, 0.0904], ["Ge", 0.4924, 0.0052, 0.0896], ["Ge", 0.7448, 0.251, 0.0901], ["Ge", 0.4974, 0.4989, 0.09], ["Ge", 0.7528, 0.7537, 0.09], ["Ge", 0.3601, 0.1237, 0.0392], ["Ge", 0.3736, 0.6265, 0.0428], ["Ge", 0.8634, 0.12, 0.0418], ["Ge", 0.8655, 0.6138, 0.043], ["Si", 0.1257, 0.3921, 0.0465], ["Si", 0.1396, 0.884, 0.043], ["Si", 0.6144, 0.3706, 0.0438], ["Si", 0.6291, 0.8884, 0.0469], ["Si", 0.248, 0.0015, 0.9874], ["Si", 0.2262, 0.5286, 0.9976], ["Si", 0.7108, 0.0253, 0.9948], ["Si", 0.7273, 0.4863, 0.9964], ["Ge", 0.969, 0.2889, 0.0076], ["Ge", 0.023, 0.7344, 0.0069], ["Ge", 0.504, 0.2339, 0.9927], ["Ge", 0.5376, 0.7361, 0.0032], ["O", 0.0053, 0.7979, 0.8742], ["O", 0.5956, 0.4869, 0.6802], ["O", 0.3456, 0.5852, 0.6556], ["O", 0.7249, 0.2587, 0.6091], ["Hf", 0.4831, 0.0243, 0.823], ["O", 0.697, 0.6316, 0.6224], ["Hf", 0.3935, 0.9319, 0.6267], ["O", 0.6489, 0.6205, 0.9915], ["O", 0.8092, 0.469, 0.8562], ["O", 0.1622, 0.0692, 0.9521], ["Hf", 0.6969, 0.4294, 0.6236], ["O", 0.1139, 0.0447, 0.8519], ["O", 0.1052, 0.4936, 0.681], ["O", 0.295, 0.5399, 0.5715], ["Hf", 0.2254, 0.4667, 0.6318], ["Mg", 0.9731, 0.4027, 0.5571], ["Hf", 0.84, 0.7772, 0.7488], ["O", 0.2091, 0.5146, 0.7636], ["Hf", 0.3819, 0.3134, 0.8819], ["O", 0.2118, 0.7148, 0.4997], ["O", 0.7431, 0.9652, 0.9473], ["O", 0.4006, 0.6728, 0.892], ["Hf", 0.9196, 0.6313, 0.8618], ["O", 0.9871, 0.3091, 0.8709], ["O", 0.7896, 0.6196, 0.7161], ["Hf", 0.0721, 0.846, 0.6267], ["O", 0.2272, 0.8011, 0.9155], ["Hf", 0.2322, 0.6189, 0.9057], ["O", 0.4477, 0.2665, 0.9395], ["O", 0.8004, 0.7551, 0.5273], ["O", 0.8516, 0.727, 0.8094], ["O", 0.8148, 0.2491, 0.8004], ["Hf", 0.7574, 0.0796, 0.7853], ["O", 0.53, 0.4775, 0.5958], ["O", 0.881, 0.058, 0.6546], ["O", 0.5562, 0.7719, 0.9451], ["O", 0.4502, 0.4409, 0.4967], ["O", 0.6877, 0.4221, 0.7699], ["O", 0.2049, 0.2537, 0.8758], ["O", 0.2692, 0.3137, 0.6027], ["O", 0.4823, 0.7874, 0.6094], ["Hf", 0.8675, 0.3947, 0.9168], ["Hf", 0.1698, 0.8647, 0.8556], ["O", 0.3372, 0.9382, 0.8585], ["O", 0.6126, 0.632, 0.8583], ["Hf", 0.6901, 0.3458, 0.8368], ["O", 0.8252, 0.8412, 0.6089], ["O", 0.0411, 0.9794, 0.5843], ["O", 0.8193, 0.1639, 0.7261], ["O", 0.1554, 0.2954, 0.7905], ["Hf", 0.8237, 0.3371, 0.7392], ["O", 0.7683, 0.979, 0.8425], ["Hf", 0.5453, 0.8656, 0.735], ["O", 0.9099, 0.0657, 0.9043], ["O", 0.7713, 0.7703, 0.8903], ["O", 0.2945, 0.3924, 0.6981], ["O", 0.9356, 0.9419, 0.4886], ["Hf", 0.1152, 0.4125, 0.8446], ["Mg", 0.4564, 0.5651, 0.8405], ["O", 0.1389, 0.8548, 0.7882], ["O", 0.5069, 0.6947, 0.7029], ["O", 0.5104, 0.8556, 0.8019], ["O", 0.2373, 0.8205, 0.6195], ["Mg", 0.6736, 0.7819, 0.8308], ["Hf", 0.4126, 0.8501, 0.9107], ["Hf", 0.1474, 0.6261, 0.5492], ["Hf", 0.3438, 0.5682, 0.7234], ["Hf", 0.8994, 0.92, 0.5509], ["O", 0.5675, 0.0219, 0.6173], ["O", 0.831, 0.4852, 0.5811], ["Hf", 0.6741, 0.6359, 0.9183], ["O", 0.7099, 0.2316, 0.5113], ["O", 0.2627, 0.2739, 0.5206], ["O", 0.2614, 0.7295, 0.7344], ["O", 0.2852, 0.4883, 0.9515], ["O", 0.5981, 0.0323, 0.7624], ["Hf", 0.2188, 0.1359, 0.8102], ["O", 0.1344, 0.6349, 0.9787], ["O", 0.69, 0.8861, 0.6948], ["O", 0.6893, 0.4588, 0.943], ["O", 0.7492, 0.263, 0.8955], ["O", 0.3855, 0.1827, 0.835], ["Hf", 0.1367, 0.3584, 0.7267], ["Hf", 0.6288, 0.1432, 0.5601], ["Hf", 0.6227, 0.5724, 0.7373], ["O", 0.3914, 0.9243, 0.6948], ["O", 0.8511, 0.3923, 0.988], ["O", 0.522, 0.395, 0.8534], ["Hf", 0.8456, 0.6648, 0.5891], ["O", 0.8335, 0.4045, 0.6722], ["Mg", 0.8979, 0.225, 0.6309], ["O", 0.2883, 0.0568, 0.5992], ["O", 0.124, 0.1186, 0.4874], ["O", 0.6235, 0.1312, 0.975], ["O", 0.6286, 0.6208, 0.4852], ["Hf", 0.0642, 0.1602, 0.9051], ["O", 0.8779, 0.9579, 0.7545], ["O", 0.6255, 0.1573, 0.8344], ["O", 0.9977, 0.6945, 0.7333], ["O", 0.9689, 0.4298, 0.7435], ["O", 0.8581, 0.5852, 0.9235], ["O", 0.9578, 0.8258, 0.9665], ["O", 0.4651, 0.554, 0.772], ["O", 0.336, 0.022, 0.7769], ["O", 0.4893, 0.2438, 0.5664], ["Hf", 0.9422, 0.5594, 0.6891], ["O", 0.9599, 0.6861, 0.6437], ["Hf", 0.8909, 0.8869, 0.9134], ["O", 0.8967, 0.3691, 0.4853], ["Hf", 0.7321, 0.9685, 0.6379], ["O", 0.363, 0.9329, 0.9668], ["O", 0.5472, 0.9825, 0.8864], ["O", 0.0212, 0.5498, 0.8143], ["Hf", 0.1844, 0.1783, 0.5726], ["O", 0.0168, 0.7488, 0.5666], ["O", 0.2901, 0.4674, 0.862], ["O", 0.7796, 0.0359, 0.5706], ["O", 0.0035, 0.2807, 0.9504], ["O", 0.0793, 0.5095, 0.5957], ["Hf", 0.4063, 0.3905, 0.5562], ["Hf", 0.7038, 0.0834, 0.8914], ["O", 0.3851, 0.8778, 0.4807], ["Hf", 0.9807, 0.0703, 0.7115], ["O", 0.1295, 0.0758, 0.7528], ["Hf", 0.1283, 0.6684, 0.7797], ["O", 0.6637, 0.7446, 0.7642], ["O", 0.0232, 0.2486, 0.5846], ["O", 0.092, 0.9305, 0.6875], ["O", 0.0515, 0.5161, 0.5112], ["O", 0.0675, 0.5325, 0.8938], ["Hf", 0.5147, 0.6341, 0.6363], ["O", 0.2048, 0.6885, 0.8404], ["Hf", 0.2309, 0.9203, 0.7357], ["O", 0.5555, 0.0309, 0.5153], ["O", 0.038, 0.2341, 0.692]]}, "structure_after_r2scan": {"lattice_angstrom": [[11.229, 0.0, 0.0], [0.0, 11.229, 0.0], [0.0, 0.0, 30.399]], "sites_fractional": [["Ge", 0.0243, 0.0172, 0.4547], ["Ge", 0.2284, 0.2217, 0.4631], ["Ge", 0.9853, 0.4676, 0.4581], ["Ge", 0.2745, 0.7722, 0.4561], ["Ge", 0.4913, 0.9698, 0.4647], ["Ge", 0.7687, 0.2671, 0.4639], ["Ge", 0.5218, 0.5134, 0.4563], ["Ge", 0.7317, 0.7163, 0.4706], ["Ge", 0.3814, 0.1177, 0.4195], ["Ge", 0.3783, 0.6237, 0.4132], ["Ge", 0.8744, 0.1278, 0.415], ["Ge", 0.8729, 0.6202, 0.4187], ["Si", 0.1303, 0.3671, 0.4148], ["Si", 0.1366, 0.8807, 0.4117], ["Si", 0.6377, 0.3778, 0.4145], ["Si", 0.6349, 0.8677, 0.4201], ["Si", 0.2556, 0.0046, 0.3685], ["Si", 0.2502, 0.4978, 0.37], ["Si", 0.7496, 0.9961, 0.3716], ["Si", 0.7527, 0.5011, 0.3688], ["Ge", 0.0007, 0.2511, 0.3684], ["Ge", 0.0015, 0.7512, 0.3714], ["Ge", 0.5032, 0.252, 0.3718], ["Ge", 0.5069, 0.7533, 0.3698], ["Ge", 0.1264, 0.1236, 0.3232], ["Ge", 0.3736, 0.3764, 0.3232], ["Ge", 0.1264, 0.6236, 0.3232], ["Ge", 0.3736, 0.8764, 0.3232], ["Ge", 0.6264, 0.1236, 0.3232], ["Ge", 0.8736, 0.3764, 0.3232], ["Ge", 0.6264, 0.6236, 0.3232], ["Ge", 0.8736, 0.8764, 0.3232], ["Ge", 0.0014, 0.9986, 0.276], ["Ge", 0.2486, 0.2514, 0.276], ["Ge", 0.0014, 0.4986, 0.276], ["Ge", 0.2486, 0.7514, 0.276], ["Ge", 0.5014, 0.9986, 0.276], ["Ge", 0.7486, 0.2514, 0.276], ["Ge", 0.5014, 0.4986, 0.276], ["Ge", 0.7486, 0.7514, 0.276], ["Ge", 0.3736, 0.1236, 0.2298], ["Ge", 0.3736, 0.6236, 0.2298], ["Ge", 0.8736, 0.1236, 0.2298], ["Ge", 0.8736, 0.6236, 0.2298], ["Si", 0.1264, 0.3764, 0.2298], ["Si", 0.1264, 0.8764, 0.2298], ["Si", 0.6264, 0.3764, 0.2298], ["Si", 0.6264, 0.8764, 0.2298], ["Si", 0.2486, 0.9986, 0.1847], ["Si", 0.2486, 0.4986, 0.1847], ["Si", 0.7486, 0.9986, 0.1847], ["Si", 0.7486, 0.4986, 0.1847], ["Ge", 0.0014, 0.2514, 0.1847], ["Ge", 0.0014, 0.7514, 0.1847], ["Ge", 0.5014, 0.2514, 0.1847], ["Ge", 0.5014, 0.7514, 0.1847], ["Ge", 0.1264, 0.1236, 0.1385], ["Ge", 0.3736, 0.3764, 0.1385], ["Ge", 0.1264, 0.6236, 0.1385], ["Ge", 0.3736, 0.8764, 0.1385], ["Ge", 0.6264, 0.1236, 0.1385], ["Ge", 0.8736, 0.3764, 0.1385], ["Ge", 0.6264, 0.6236, 0.1385], ["Ge", 0.8736, 0.8764, 0.1385], ["Ge", 0.9988, 0.9991, 0.0889], ["Ge", 0.2477, 0.2531, 0.0896], ["Ge", 0.9958, 0.5052, 0.0929], ["Ge", 0.2497, 0.7553, 0.0907], ["Ge", 0.4912, 0.0052, 0.0902], ["Ge", 0.7434, 0.2486, 0.0902], ["Ge", 0.4951, 0.4987, 0.0907], ["Ge", 0.7519, 0.7524, 0.0906], ["Ge", 0.3568, 0.1192, 0.0395], ["Ge", 0.3675, 0.6232, 0.0432], ["Ge", 0.8602, 0.1156, 0.0409], ["Ge", 0.8608, 0.6107, 0.0435], ["Si", 0.1218, 0.3868, 0.0472], ["Si", 0.1286, 0.8781, 0.0432], ["Si", 0.6094, 0.3667, 0.0451], ["Si", 0.6233, 0.8829, 0.0474], ["Si", 0.2409, 0.9929, 0.9905], ["Si", 0.2175, 0.5252, 0.9993], ["Si", 0.7048, 0.0178, 0.9957], ["Si", 0.7232, 0.4813, 0.999], ["Ge", 0.9644, 0.2853, 0.0089], ["Ge", 0.0103, 0.7323, 0.0055], ["Ge", 0.4993, 0.2303, 0.9931], ["Ge", 0.5314, 0.7297, 0.0045], ["O", 0.987, 0.7848, 0.8726], ["O", 0.5705, 0.4684, 0.6795], ["O", 0.3269, 0.5696, 0.6545], ["O", 0.7135, 0.2391, 0.6073], ["Hf", 0.4642, 0.0063, 0.8232], ["O", 0.6822, 0.6088, 0.622], ["Hf", 0.3761, 0.9136, 0.6261], ["O", 0.6461, 0.6169, 0.9934], ["O", 0.7986, 0.4526, 0.8566], ["O", 0.1581, 0.0655, 0.9559], ["Hf", 0.6853, 0.4085, 0.6242], ["O", 0.1016, 0.0329, 0.8534], ["O", 0.0725, 0.4597, 0.6756], ["O", 0.2828, 0.5239, 0.5708], ["Hf", 0.2088, 0.4472, 0.6313], ["Mg", 0.9635, 0.3887, 0.556], ["Hf", 0.8157, 0.7608, 0.7497], ["O", 0.1911, 0.5041, 0.7613], ["Hf", 0.3711, 0.2971, 0.8813], ["O", 0.2031, 0.7079, 0.5008], ["O", 0.7285, 0.954, 0.9484], ["O", 0.3862, 0.6623, 0.8919], ["Hf", 0.9035, 0.6169, 0.8621], ["O", 0.974, 0.2935, 0.8726], ["O", 0.7652, 0.6163, 0.7123], ["Hf", 0.0541, 0.8285, 0.6286], ["O", 0.21, 0.7881, 0.9163], ["Hf", 0.2191, 0.6066, 0.9059], ["O", 0.4425, 0.2548, 0.9391], ["O", 0.7922, 0.7384, 0.5252], ["O", 0.8263, 0.7064, 0.8102], ["O", 0.8061, 0.2296, 0.8011], ["Hf", 0.7417, 0.0617, 0.7894], ["O", 0.5175, 0.4575, 0.5959], ["O", 0.8623, 0.0313, 0.6563], ["O", 0.5392, 0.7584, 0.9462], ["O", 0.4465, 0.4322, 0.4963], ["O", 0.683, 0.4026, 0.7686], ["O", 0.1932, 0.2437, 0.8775], ["O", 0.2557, 0.2968, 0.601], ["O", 0.4682, 0.7709, 0.611], ["Hf", 0.8537, 0.3803, 0.9177], ["Hf", 0.1529, 0.851, 0.8557], ["O", 0.3201, 0.922, 0.8589], ["O", 0.5955, 0.6032, 0.8605], ["Hf", 0.6805, 0.3325, 0.8346], ["O", 0.794, 0.8194, 0.6069], ["O", 0.0151, 0.9632, 0.5884], ["O", 0.7846, 0.1323, 0.728], ["O", 0.1418, 0.2847, 0.7921], ["Hf", 0.8236, 0.3064, 0.7371], ["O", 0.7641, 0.9732, 0.8506], ["Hf", 0.5242, 0.8414, 0.7371], ["O", 0.9072, 0.0544, 0.9111], ["O", 0.7507, 0.7543, 0.8902], ["O", 0.2708, 0.3803, 0.697], ["O", 0.9364, 0.9382, 0.4918], ["Hf", 0.1018, 0.3968, 0.8475], ["Mg", 0.4389, 0.5452, 0.84], ["O", 0.1237, 0.8412, 0.7886], ["O", 0.4893, 0.6749, 0.7026], ["O", 0.4859, 0.8319, 0.8037], ["O", 0.2195, 0.8045, 0.6198], ["Mg", 0.6491, 0.7486, 0.831], ["Hf", 0.3948, 0.8377, 0.9116], ["Hf", 0.1373, 0.6163, 0.5495], ["Hf", 0.3304, 0.5557, 0.7222], ["Hf", 0.8842, 0.8968, 0.5506], ["O", 0.553, 0.0049, 0.6164], ["O", 0.8201, 0.4651, 0.5823], ["Hf", 0.6584, 0.6216, 0.9199], ["O", 0.7048, 0.2159, 0.5117], ["O", 0.2593, 0.2699, 0.5179], ["O", 0.2471, 0.7165, 0.7349], ["O", 0.2763, 0.4833, 0.9537], ["O", 0.5842, 0.0029, 0.7671], ["Hf", 0.201, 0.1214, 0.8094], ["O", 0.1229, 0.6281, 0.9811], ["O", 0.674, 0.8659, 0.6979], ["O", 0.6782, 0.448, 0.9467], ["O", 0.7332, 0.252, 0.8963], ["O", 0.3687, 0.1646, 0.8353], ["Hf", 0.1158, 0.3535, 0.7294], ["Hf", 0.6142, 0.1269, 0.5594], ["Hf", 0.6095, 0.5462, 0.7363], ["O", 0.3741, 0.9087, 0.6941], ["O", 0.8456, 0.3873, 0.9898], ["O", 0.5093, 0.3738, 0.851], ["Hf", 0.8321, 0.6448, 0.5896], ["O", 0.8035, 0.3986, 0.6776], ["Mg", 0.8744, 0.1479, 0.6053], ["O", 0.2748, 0.0378, 0.5947], ["O", 0.1242, 0.1119, 0.4882], ["O", 0.6185, 0.1252, 0.9761], ["O", 0.6181, 0.6134, 0.4851], ["Hf", 0.0558, 0.148, 0.9081], ["O", 0.8634, 0.9382, 0.7595], ["O", 0.6114, 0.1415, 0.8349], ["O", 0.9762, 0.6808, 0.7353], ["O", 0.9507, 0.4294, 0.7457], ["O", 0.8442, 0.5712, 0.9237], ["O", 0.9417, 0.8135, 0.9632], ["O", 0.4503, 0.5331, 0.7711], ["O", 0.3196, 0.0068, 0.7768], ["O", 0.4764, 0.2282, 0.5635], ["Hf", 0.9207, 0.5451, 0.6919], ["O", 0.9437, 0.6712, 0.6444], ["Hf", 0.8708, 0.8785, 0.9101], ["O", 0.89, 0.3591, 0.4856], ["Hf", 0.71, 0.9438, 0.6399], ["O", 0.3505, 0.9189, 0.9688], ["O", 0.527, 0.9717, 0.8877], ["O", 0.0109, 0.5378, 0.8162], ["Hf", 0.1797, 0.1642, 0.5667], ["O", 0.9997, 0.7367, 0.5672], ["O", 0.2799, 0.4533, 0.863], ["O", 0.7746, 0.026, 0.5728], ["O", 0.9958, 0.2744, 0.9518], ["O", 0.0666, 0.4972, 0.5936], ["Hf", 0.3961, 0.3793, 0.5544], ["Hf", 0.6791, 0.0763, 0.8948], ["O", 0.3782, 0.8688, 0.4817], ["Hf", 0.9527, 0.0484, 0.7146], ["O", 0.1123, 0.0591, 0.753], ["Hf", 0.1125, 0.6564, 0.7802], ["O", 0.6403, 0.7204, 0.7658], ["O", 0.0144, 0.2255, 0.5776], ["O", 0.072, 0.9139, 0.6889], ["O", 0.0425, 0.5086, 0.5105], ["O", 0.0558, 0.5191, 0.8954], ["Hf", 0.4997, 0.6132, 0.6358], ["O", 0.1916, 0.6755, 0.8405], ["Hf", 0.2137, 0.9066, 0.7353], ["O", 0.5525, 0.0117, 0.5145], ["O", 0.9905, 0.2248, 0.7109]]}, "definitions": "The barrier for holes is the channel's valence edge less the insulator's, and that for electrons is the insulator's conduction edge less the channel's. By our own rule, the glass's valence edge passes over one filled level for every 20 anions, which in oxides usually puts it 0.2 to 0.7 eV under the highest, and with nitrogen can put it further. Its conduction edge passes over up to as many empty levels that are spread over fewer than ten atoms.", "run_times": ["r²SCAN and HSE06 on the channel's crystal in our DFT code (8 atoms): 227 s on 16 vCPUs (AMD EPYC).", "melt, quench and vibrations of the glass with PET-MAD, 6 runs (104 atoms): 1,799 to 2,653 s each on 4 vCPUs (AMD EPYC).", "r²SCAN relaxation of the glass in our DFT code, 6 runs (104 atoms): 200 to 712 s each on 16 vCPUs (AMD EPYC).", "levels of the glass in our DFT code, once with HSE06 and twice with dielectric-dependent PBE0, 6 runs (104 atoms): 451 to 629 s each on 16 vCPUs (AMD EPYC).", "melt and quench of the insulator on the channel with PET-MAD, 10 runs (223 atoms): 911 to 1,420 s each on 16 vCPUs (AMD EPYC, Intel Xeon).", "r²SCAN relaxation of the stack in our DFT code, 10 runs (223 atoms): 281 to 754 s each on 16 vCPUs (Intel Xeon)."]}